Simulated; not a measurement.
{"formula": "BaPtS2", "space_group": "Cmcm", "property": "orbital make-up of the electronic states", "method": {"name": "r²SCAN+rVV10, with Löwdin's projections of the states", "program": "our DFT code", "known_error": "In our tests on 61 crystals, our DFT code and VASP agreed within 0.05 eV on a centre and 1 point on a share nine times in ten, but another choice of orbitals often changes a share by 10 to 60% of itself, and typically moves a centre by 0.1 eV, or by 0.3 for an early metal's d and 0.7 for a metal's p."}, "notes": ["Our DFT code projects the states on free atoms' orbitals, made orthogonal by Löwdin's method, and our own script averages over energy, so counts and shares are approximate.", "A shell's centre is the mean energy of the middle 80% of its filled states, over all its element's atoms, and its marks are the means around their 10% and 90% points. Its count includes its share of the bonds, so a formally empty shell has one too.", "Energies are from the valence-band top, and states are counted down to −12 eV, or −17 for Ba 5p and S 3p. A shell may have gaps between its marks, so its centre is a mean and needn't be a level. Weight in a distant band can pull a mark far out, and the centre too.", "The shares of the highest filled and the lowest empty state are means over any states that are degenerate with them. Those within 0.3 eV can differ, since a flatter band nearby can outweigh that state.", "The rest of the states lies in shells that aren't named, such as most elements' outer s, or in no orbital, as between the atoms. Most metals' empty p shells aren't projected on, so their neighbours' counts and shares take in part of that weight.", "The empty d shell of Ba is projected on for the shares, and not for the counts.", "The d shell of Ba is wide enough to take in part of the neighbours' states, so its weight in the filled states can be too high.", "These states are calculated without spin–orbit coupling, which would split Ba 5p and Pt 5d."], "caution": "The crystal's structure or ground state is in some doubt; see the notes after the results.", "structure": {"cell": {"a": 6.713, "b": 10.636, "c": 5.701}, "sites": [["Ba", "4c", 0, 0.3483, 0.25], ["Pt", "4a", 0, 0, 0], ["S", "8g", 0.238, 0.095, 0.25]], "relaxed_in": "r²SCAN+rVV10", "starting_structure": "a calculated one from the Alexandria database"}, "values": {"filled_shells": {"Ba 5p": {"electrons_per_atom": 6.0, "centre_eV": -13.53, "lower_mark_eV": -14.5, "upper_mark_eV": -12.8}, "Pt 5d": {"electrons_per_atom": 8.7, "centre_eV": -3.49, "lower_mark_eV": -6.0, "upper_mark_eV": -1.3}, "S 3p": {"electrons_per_atom": 4.9, "centre_eV": -3.85, "lower_mark_eV": -6.3, "upper_mark_eV": -1.5}}, "shares_within_0.3_eV_of_the_valence_band_top_percent": {"Pt 5d": 73, "S 3p": 18, "Ba 5d": 7, "the rest": 2}, "shares_within_0.3_eV_of_the_conduction_band_bottom_percent": {"S 3p": 39, "Pt 5d": 33, "Ba 5d": 18, "the rest": 10}, "shares_of_the_highest_filled_state_percent": {"Pt 5d": 74, "S 3p": 21, "Ba 5d": 1, "the rest": 4}, "shares_of_the_lowest_empty_state_percent": {"Pt 5d": 35, "S 3p": 34, "Ba 5d": 29, "the rest": 2}}, "ground_state": {"method": "r²SCAN+rVV10", "program": "our DFT code", "energy_above_hull_meV_per_atom": 77, "magnetic_order": "none"}, "notes_on_the_results": {"notes": ["The highest energy at which Ba 5p holds most of the states is −12.53 eV, with no empty range between that and the next filled states.", "The remaining notes are on the crystal's structure and ground state.", "In r²SCAN+rVV10, a gap as narrow as this crystal's is often half the real one, or less."]}, "run_times": {"this_property": ["Our DFT code, r²SCAN+rVV10 single point with density of states, 2 runs (8 atoms, 5×5×5 k-mesh, 10×10×10 k-mesh for the density of states): 14 to 15 s each on 16 vCPUs (AMD EPYC).", "Of these, the runs added for the analysis of the shells (methods run: r²SCAN+rVV10) used 4.0 vCPU-minutes.", "Of these, the runs added for the analysis of the band edges (methods run: r²SCAN+rVV10) used 3.7 vCPU-minutes.", "A calculation may also rest on runs that weren't added for it."]}}